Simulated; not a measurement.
{"formula": "LaCoRu", "space_group": "Imma", "property": "relaxed structure and formation energy", "method": {"name": "r²SCAN", "program": "dft", "known_error": "On magnetic metals in our tests, it missed measured formation enthalpies by 0.08 eV per atom and volumes by 2% on average. Its competing phases and elements may have used any of our builds. Put on one zero, their energies agreed within 0.13 meV per atom in nine of ten, but about one magnetic run in fifty ended in another state."}, "notes": ["A learned potential took the relaxation's first steps, and DFT finished it. No distortion of lower symmetry was looked for, except any that an order of spins or orbitals brings, so the crystal may be unstable against one.", "The hull is built from a list of measured and predicted phases of these elements, in the same method. Most of those were relaxed by a learned potential and then loosely by DFT, which in a few left the potential's cell as it was.", "In our tests the cohesive energies of 22 transition metals missed by 0.4 eV per atom on average, and a compound carries its elements' errors in proportion.", "The states at the Fermi level are averaged over about 0.1 eV.", "The formation energy is relative to double hcp La, ferromagnetic fcc Co (lower in r²SCAN than its usual form) and hcp Ru.", "r²SCAN puts the magnetic metals Cr, Fe and Co too low in energy beside many of their compounds, so one that has been made can seem unstable, most of all where that element is among its competing phases. In our tests, the formation energies of CoSb, Co₂P, Zr₂Co, HfCo₂, FeGe, FeSi and Cr₃Si lay about 0.1 to 0.2 eV per atom above measured ones, but those of Pt's alloys with Cr or Fe (CrPt₃, FePt, FePt₃ and Fe₃Pt) lay about as far below.", "r²SCAN can give a metal moments that are too large, or that the real one lacks, and can choose the wrong order."], "caution": "Some of these results are doubtful; see the notes after them.", "values": {"formation_energy_eV_per_atom": -0.088, "energy_above_hull_meV_per_atom": 74, "cohesive_energy_eV_per_atom": 5.07, "band_gap_eV": 0.0, "states_at_fermi_level_per_eV_per_atom": 0.62, "unenhanced_sommerfeld_coefficient_mJ_per_K2_per_mol_of_atoms": 1.46, "density_g_per_cm3": 9.06, "volume_Å3_per_atom": 18.25, "magnetic_order": "ferromagnetic", "kind_of_order_is_decided_in_this_method": true, "net_moment_μB_per_formula_unit": 1.98, "dimensions_of_bonding": 3, "is_polar": false, "nearest_neighbours_Å": {"Co–Ru": 2.63, "La–Ru": 2.84}, "neighbours": {"La": "6 Ru (2 at 2.84 and 4 at 3.35 Å), 6 Co (2 at 3.01 and 4 at 3.21 Å) and 4 La (2 at 3.30 and 2 at 3.32 Å)", "Co": "4 Ru at 2.63 Å, 2 Co at 2.91 Å and 6 La (2 at 3.01 and 4 at 3.21 Å) [distorted icosahedron]", "Ru": "4 Co at 2.63 Å, 2 Ru at 2.76 Å and 6 La (2 at 2.84 and 4 at 3.35 Å) [icosahedron]"}, "lowest_mixture_of_other_formulas": [{"formula": "LaRu", "space_group": "P6_3/mmc", "share_of_atoms": 0.667, "formation_energy_eV_per_atom": -0.244, "structure_is_from": "OQMD"}, {"formula": "Co", "share_of_atoms": 0.333}], "energy_above_that_mixture_meV_per_atom": 74}, "structure": {"cell": {"a": 5.518, "b": 5.816, "c": 6.825}, "sites": [["La", "4e", 0, 0.25, 0.6141], ["Co", "4a", 0, 0, 0], ["Ru", "4c", 0.25, 0.25, 0.25]], "relaxed_in": "r²SCAN", "before_relaxation": {"source": "a calculated one from the Alexandria database", "space_group": "Imma", "cell": {"a": 5.248, "b": 5.317, "c": 7.669}, "sites": [["La", "4e", 0, 0.25, 0.6228], ["Co", "4a", 0, 0, 0], ["Ru", "4c", 0.25, 0.25, 0.25]]}}, "notes_on_the_results": {"notes": ["The crystal's relaxation moved far from the starting structure.", "Another structure of this formula, one built by analogy with a form of HoCoRu, in space group Imma too, with much the same sites, lies 19 meV per atom above the crystal."]}, "run_times": {"relaxation_and_ground_state": ["The learned potential PET-OMat, first guess at the structure, which DFT may not use (6 atoms): 10 s on 4 vCPUs (AMD EPYC).", "r²SCAN single point, 12 runs (6 atoms): from 11 s (432 k-points, light settings) to 42 s (432 k-points, spin-polarised, light settings) on 4 vCPUs, summing to 4.3 min.", "r²SCAN single point, 18 runs (spin-polarised): from 9 s (12 atoms, 216 k-points, light settings) to 47 s (24 atoms, 128 k-points, light settings) on 16 vCPUs, summing to 6.2 min.", "r²SCAN relaxation, 7 runs (spin-polarised): from 11 s (6 atoms, 384 k-points, 4 steps) to 2.0 min (24 atoms, 96 k-points, 8 steps) on 16 vCPUs (AMD EPYC), summing to 4.2 min.", "r²SCAN single point with band energies (6 atoms, 864 k-points, bands at 326 k-points, spin-polarised): 18 s on 16 vCPUs (AMD EPYC).", "Together these used 3.2 vCPU-hours."]}}